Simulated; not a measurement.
{"formula": "OsSi", "space_group": "P2_13", "property": "relaxed structure and ground state", "method": {"name": "PBE0", "program": "dft", "in_general": "The crystal is relaxed with density functional theory in a plane-wave PAW code, using PBE0, a hybrid functional with a quarter of exact exchange, with spin. DFT starts from a learned potential's guess (PET-MAD or PET-OMat) where that lies near the starting structure, and from the starting structure too where the guess goes far. A few collinear magnetic orders are tried wherever a moment survives, and the relaxation keeps the starting symmetry unless such an order lowers it. All this is at 0 K, for perfectly ordered crystals, without zero-point energy, spin–orbit coupling, a Hubbard U or long-range dispersion forces. Here r²SCAN relaxes each crystal first and searches its magnetic orders. PBE0 then relaxes it again on a coarser k-mesh, and its energy is corrected to the usual mesh by the change that r²SCAN shows between the two. In HSE06, where we tested it, that leaves an error of about 2 meV per atom in an insulator, and up to 20 in a metal. Where both functionals give a crystal no moments and a gap of over 0.15 eV, and r²SCAN shows that the coarser mesh displaces its structure, that is corrected in the same way."}, "structure": {"cell": {"a": 4.74}, "sites": [["Os", "4a", 0.1261, 0.1261, 0.1261], ["Si", "4a", 0.4141, 0.4141, 0.4141]], "relaxed_in": "PBE0", "starting_structure": "a measured one from the Crystallography Open Database", "before_relaxation": {"space_group": "P2_13", "cell": {"a": 4.729}, "sites": [["Os", "4a", 0.11, 0.11, 0.11], ["Si", "4a", 0.41, 0.41, 0.41]]}}, "values": {"volume_Å3_per_atom": 13.31, "density_g_per_cm3": 13.62, "formation_energy_eV_per_atom": -0.551, "band_gap_eV": 1.82, "least_direct_gap_eV": 1.88, "magnetic_order": "none"}, "measured": ["Measured at an unlisted temperature: a = 4.729 Å (Korst et al., Journal of Physical Chemistry 61, 1541, 1957; COD 1527671). The relaxed volume is 0.7% larger. In the measured cell, the relaxed fractional coordinates put every atom within 0.14 Å of its measured place."], "notes_on_the_results": {"notes": ["Relaxed OsSi: space group P2_13, 8 atoms in the primitive cell, 13.31 Å³ per atom, 13.62 g/cm³", "Neighbours: Os has 7 Si (1 at 2.36, 3 at 2.41 and 3 at 2.76 Å) and 6 Os at 2.90 Å. Si has 7 Os (1 at 2.36, 3 at 2.41 and 3 at 2.76 Å). The shortest Si–Si distance is 2.95 Å.", "Formation energy: −0.551 eV per atom, from hcp Os (space group P6_3/mmc) and Si (space group Fd-3m).", "Magnetism: no moments. No lower state with moments came from a search in r²SCAN, or from a start with high spins in PBE0.", "r²SCAN had relaxed the crystal to 13.46 Å³ per atom.", "Band gap (PBE0): 1.82 eV, indirect, from a point near k = (0.29, 0, 0) to a point near k = (0.4, 0.04, 0). At their nearest, the two edges' k-points lie 0.15 Å⁻¹ apart. The least direct gap is 1.88 eV, at a point near k = (0.35, 0, 0). On this structure r²SCAN's gap is 0.62 eV, and its least direct gap is 0.68 eV. Here k is in the reciprocal axes of the conventional cell."]}, "run_times": {"this_calculation": ["r²SCAN single point, 4 runs (8 atoms): from 2 s (5×5×5 k-mesh) to 11 s (432 k-points) on 4 vCPUs, summing to 32 s.", "r²SCAN relaxation (8 atoms, 250 k-points, 5 steps): 25 s on 4 vCPUs (Intel Xeon).", "PBE0 single point, 4 runs (8 atoms): from 8 s (128 k-points) to 27 s (5×5×5 k-mesh, spin-polarised) on 16 vCPUs (AMD EPYC), summing to 73 s.", "PBE0 relaxation (8 atoms, 5×5×5 k-mesh, 4 steps): 38 s on 16 vCPUs (AMD EPYC).", "r²SCAN single point with band energies, 3 runs (8 atoms, 250 k-points): from 5 s (bands at 15 k-points) to 10 s (bands at 71 k-points) on 4 vCPUs (AMD EPYC), summing to 20 s.", "PBE0 single point with band energies (8 atoms, 128 k-points, bands at 3 k-points): 28 s on 16 vCPUs (AMD EPYC).", "Together these used 42 vCPU-minutes."]}}